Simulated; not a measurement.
{"formula": "Ca3(SeO3)2I2", "space_group": "C2/c", "property": "electric field gradients and quadrupole couplings", "method": {"name": "r²SCAN", "program": "dft", "known_error": "In our tests on 74 crystals, 83 quadrupole couplings of various elements lay typically 10% from the measured ones, and within 25% four times in five, though small ones can be far off."}, "notes": ["The gradients are for atoms at rest. Vzz is the tensor's principal value of largest size. A coupling is the size of eQVzz/h, for the isotope's tabulated quadrupole moment Q (Stone, IAEA, INDC(NDS)-0833, 2021). A site's number counts its element's sites in the structure's order.", "Spin–orbit coupling is left out, which can move the gradients at and beside I. In our tests it moved some heavy elements' by next to nothing, and Bi's in Bi₂Se₃ by over half.", "The remaining notes are on the crystal's structure and ground state.", "The gap in r²SCAN is typically 20 to 30% too narrow, by our tests.", "With spin–orbit coupling a gap in r²SCAN is usually too narrow, so it needn't be nearer the real one than the gap without."], "caution": "Some of these results are doubtful; see the notes after them.", "structure": {"cell": {"a": 12.612, "b": 5.514, "c": 14.44, "beta": 94.48}, "sites": [["Ca", "4e", 0, 0.0788, 0.25], ["Ca", "8f", 0.2133, 0.481, 0.837], ["Se", "8f", 0.0927, 0.4791, 0.6302], ["I", "8f", 0.1456, 0.0088, 0.9479], ["O", "8f", 0.0321, 0.4578, 0.3463], ["O", "8f", 0.13, 0.2336, 0.6999], ["O", "8f", 0.1548, 0.2941, 0.1991]], "relaxed_in": "r²SCAN", "starting_structure": "a guess, made by putting other elements into another crystal's structure, and relaxing or resizing it with learned potentials"}, "values": {"sites": {"Ca1": {"Vzz_1e21_V_per_m2": 3.51, "asymmetry": 0.05, "isotope": "43Ca", "quadrupole_coupling_size_MHz": 3.46, "highest_NQR_line_MHz": 0.742}, "Ca2": {"Vzz_1e21_V_per_m2": -3.41, "asymmetry": 0.62, "isotope": "43Ca", "quadrupole_coupling_size_MHz": 3.37, "highest_NQR_line_MHz": 0.692}, "Se": {"Vzz_1e21_V_per_m2": -35.9, "asymmetry": 0.17}, "I": {"Vzz_1e21_V_per_m2": 11.0, "asymmetry": 0.81, "Vzz_axis": "at 64° to its shortest bond (to Ca)", "isotope": "127I", "quadrupole_coupling_size_MHz": 183, "highest_NQR_line_MHz": 49.8}, "O1": {"Vzz_1e21_V_per_m2": 14.0, "asymmetry": 0.28, "isotope": "17O", "quadrupole_coupling_size_MHz": 8.68, "highest_NQR_line_MHz": 2.57}, "O2": {"Vzz_1e21_V_per_m2": 13.2, "asymmetry": 0.17, "isotope": "17O", "quadrupole_coupling_size_MHz": 8.19, "highest_NQR_line_MHz": 2.44}, "O3": {"Vzz_1e21_V_per_m2": 13.6, "asymmetry": 0.09, "isotope": "17O", "quadrupole_coupling_size_MHz": 8.4, "highest_NQR_line_MHz": 2.52}}}, "ground_state": {"method": "r²SCAN", "program": "dft", "energy_above_hull_meV_per_atom": 0, "magnetic_order": "none"}, "notes_on_the_results": {"notes": ["By Löwdin's projections, I's p orbital along the axis of Vzz holds 1.79 electrons, and the two across it 1.85 each on average. These counts move charge from anions to cations, so they compare only between sites with like neighbours, and to about 0.03 electron. In our tests an imbalance of under 0.2 electron followed the gradient poorly.", "Where the asymmetry is near 1, Vzz's sign and axis say little.", "The remaining notes are on the crystal's structure and ground state.", "The ground state's band edges weren't searched for again with spin–orbit coupling, so its gap with that may be too wide."]}, "run_times": {"this_property": ["r²SCAN single point with electric field gradients (26 atoms, 80 k-points): 28 s on 16 vCPUs (Intel Xeon).", "r²SCAN single point (26 atoms, 80 k-points): 45 s on 16 vCPUs (Intel Xeon).", "Together these used 19 vCPU-minutes."]}}